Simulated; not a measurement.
{"material": "amorphous Al₀.₆B₀.₄O₁.₀₉N₀.₂₇ on 4H-SiC", "family": "amorphous insulators on GaN and silicon carbide", "design": {"channel": "4H-SiC", "host": "Al", "guest": "B", "share": 0.4, "nitrogen": 0.2}, "what": "one cell of amorphous Al₀.₆B₀.₄O₁.₀₉N₀.₂₇", "formula": "Al33B22N15O60", "method": "Quenched from the melt with the learned potential PET-MAD, which also gave the vibrations, and relaxed with its cell in r²SCAN (our DFT code). The gap with vibrations is from one snapshot, so its difference from the gap at rest is noisy. A gap is at Γ. It passes over one filled level for every 20 anions, and up to as many empty ones that are spread over fewer than ten atoms. The optical permittivity is from r²SCAN in VASP.", "check_against_measurements": {"summary": "Barriers for holes were compared with 18 photoemission values from three groups, mostly of simple oxides on GaN. A change of insulator within one group's values was 0.63 eV off, against 1.03 eV for predicting no change, but among the metal oxides alone it was hardly better than predicting no change. Barriers for electrons failed the same check (1.6 eV off, no better than no change), and oxynitrides, the interface's own dipole and the other properties are unchecked.", "properties": {"barrier for holes": {"bar": "missed, with an error in a change of 0.63 eV, where 0.5 was allowed and predicting no change gives 1.03", "least_change_taken_as_resolved": "0.65 eV"}}, "failed": {"barrier for electrons": "an error in a change of 1.63 eV, against a bar of 0.50 and 1.60 for predicting no change"}}, "known_limit": "Against 12 measured cases on GaN and SiC, ten of this method's conduction edges were within about 0.8 eV, as often high as low. MgO's was about 3 eV too low, and that of an oxide of Al and Ti 1.5 eV too high. So a change in the barrier for electrons between insulators was no better than predicting none.", "caveats": ["By our own rule, a cell is partly crystallised if its cations' strongest Bragg peak is over half a perfect crystal's. Glassy ones have 0.15 to 0.4 of it, and some lie between.", "The hybrid's gaps of these glasses can miss those of real films by about 2 eV either way. Silica's is 9.9 eV against a measured 8.9 (Afanas'ev and Stesmans, 2000), and MgO's barriers on GaN are 2.3 eV for holes and 0.1 for electrons, against a measured 1.2 and 2.8 (Supardan and colleagues, 2019)."], "quench_ps": 14.7, "partly_crystallised": false, "density_g_cm3": 2.549, "optical_permittivity_zz": 2.672, "gap_ev": {"r2scan": 4.541, "hse06": 5.497, "dielectric_dependent_pbe0": 7.361, "dielectric_dependent_pbe0_with_vibrations": 6.702}, "cations": {"Al": {"anions_around": 4.364, "median_bond_angstrom": 1.818}, "B": {"anions_around": 3.045, "median_bond_angstrom": 1.41}}, "largest_force_left_ev_angstrom": 0.036, "structure_from_learned_potential": {"lattice_angstrom": [[11.401, 0.0, 0.0], [0.0, 11.401, 0.0], [0.0, 0.0, 11.401]], "sites_fractional": [["Al", 0.5759, 0.7418, 0.3649], ["Al", 0.6951, 0.6262, 0.2132], ["B", 0.6843, 0.7753, 0.5968], ["O", 0.9359, 0.1508, 0.1472], ["O", 0.7175, 0.2695, 0.6835], ["Al", 0.4254, 0.087, 0.6446], ["Al", 0.2082, 0.6294, 0.7268], ["Al", 0.6674, 0.4431, 0.3888], ["N", 0.3617, 0.3821, 0.841], ["N", 0.471, 0.2529, 0.4112], ["O", 0.628, 0.7932, 0.4965], ["Al", 0.3131, 0.9019, 0.7851], ["O", 0.0119, 0.316, 0.9789], ["O", 0.3999, 0.1416, 0.7918], ["O", 0.9511, 0.4001, 0.1441], ["N", 0.5971, 0.3912, 0.5379], ["O", 0.9432, 0.0319, 0.9365], ["B", 0.3388, 0.6966, 0.3007], ["B", 0.6269, 0.6184, 0.9799], ["N", 0.4609, 0.8386, 0.7734], ["Al", 0.1919, 0.3371, 0.3228], ["N", 0.5657, 0.2832, 0.9317], ["O", 0.6876, 0.7753, 0.2579], ["O", 0.7546, 0.9894, 0.1256], ["O", 0.4482, 0.2553, 0.1948], ["Al", 0.9086, 0.4148, 0.604], ["O", 0.3361, 0.5952, 0.2256], ["O", 0.7302, 0.6584, 0.9388], ["O", 0.3013, 0.8347, 0.0855], ["B", 0.2391, 0.3774, 0.8248], ["O", 0.4058, 0.4807, 0.5486], ["O", 0.6097, 0.5926, 0.0944], ["O", 0.0844, 0.7162, 0.143], ["Al", 0.4523, 0.3083, 0.0417], ["O", 0.9735, 0.3903, 0.7456], ["O", 0.7228, 0.1337, 0.4959], ["B", 0.5182, 0.2885, 0.5233], ["O", 0.9347, 0.1502, 0.7663], ["O", 0.3529, 0.6158, 0.7831], ["Al", 0.8206, 0.1727, 0.6202], ["Al", 0.0143, 0.5219, 0.821], ["O", 0.4171, 0.4597, 0.0706], ["B", 0.3706, 0.1775, 0.4118], ["Al", 0.7886, 0.8874, 0.2504], ["O", 0.0029, 0.0558, 0.3525], ["O", 0.17, 0.4798, 0.8194], ["O", 0.2909, 0.5986, 0.0199], ["Al", 0.0065, 0.1895, 0.4428], ["Al", 0.9754, 0.9164, 0.4264], ["Al", 0.0145, 0.2686, 0.8297], ["O", 0.7895, 0.9649, 0.3817], ["Al", 0.1157, 0.5608, 0.4535], ["B", 0.9478, 0.0368, 0.8188], ["Al", 0.2196, 0.0184, 0.5285], ["N", 0.038, 0.2976, 0.3282], ["Al", 0.4936, 0.6816, 0.7622], ["O", 0.2916, 0.9961, 0.6642], ["O", 0.6221, 0.5879, 0.3477], ["Al", 0.9425, 0.4255, 0.2987], ["O", 0.079, 0.7089, 0.4851], ["O", 0.0726, 0.9255, 0.116], ["N", 0.971, 0.9334, 0.7489], ["N", 0.5742, 0.5868, 0.6466], ["B", 0.7038, 0.5788, 0.6373], ["O", 0.1011, 0.7932, 0.956], ["Al", 0.2833, 0.1522, 0.8876], ["O", 0.4826, 0.2403, 0.6281], ["Al", 0.8601, 0.6493, 0.018], ["Al", 0.9566, 0.6798, 0.5952], ["O", 0.7706, 0.6804, 0.6104], ["B", 0.3508, 0.5479, 0.1177], ["Al", 0.0527, 0.2694, 0.1451], ["O", 0.6584, 0.8296, 0.6992], ["O", 0.8452, 0.6169, 0.176], ["O", 0.9254, 0.8326, 0.5617], ["B", 0.5104, 0.2916, 0.2933], ["O", 0.5941, 0.0941, 0.0293], ["N", 0.9508, 0.5281, 0.9648], ["O", 0.5316, 0.6056, 0.9016], ["O", 0.2494, 0.3462, 0.6052], ["Al", 0.298, 0.1847, 0.1727], ["O", 0.239, 0.7053, 0.372], ["N", 0.1357, 0.1601, 0.5435], ["O", 0.3326, 0.2089, 0.0194], ["O", 0.9104, 0.7949, 0.0478], ["O", 0.1775, 0.2624, 0.827], ["B", 0.5187, 0.4947, 0.5827], ["Al", 0.4155, 0.8911, 0.1853], ["O", 0.2487, 0.0002, 0.9122], ["N", 0.0292, 0.6595, 0.7402], ["B", 0.693, 0.3712, 0.6296], ["B", 0.2843, 0.4634, 0.5426], ["B", 0.6302, 0.0028, 0.0966], ["O", 0.7625, 0.1957, 0.966], ["O", 0.215, 0.5586, 0.5873], ["O", 0.3336, 0.025, 0.177], ["B", 0.0283, 0.8149, 0.0638], ["B", 0.7875, 0.0392, 0.4748], ["O", 0.8149, 0.4398, 0.3742], ["O", 0.2777, 0.2018, 0.3379], ["O", 0.2083, 0.7915, 0.7566], ["O", 0.23, 0.4496, 0.4225], ["O", 0.151, 0.1257, 0.1325], ["B", 0.1908, 0.2551, 0.5776], ["O", 0.5561, 0.9245, 0.1396], ["B", 0.1644, 0.7826, 0.4374], ["B", 0.6443, 0.1937, 0.9722], ["Al", 0.4781, 0.2762, 0.7981], ["Al", 0.2235, 0.9766, 0.0699], ["O", 0.3617, 0.0877, 0.4896], ["N", 0.4327, 0.7777, 0.3009], ["B", 0.9254, 0.9336, 0.6322], ["O", 0.2039, 0.3329, 0.1702], ["N", 0.1468, 0.9035, 0.4484], ["Al", 0.036, 0.049, 0.2035], ["O", 0.9305, 0.8211, 0.2991], ["Al", 0.8468, 0.0936, 0.0379], ["Al", 0.3917, 0.5266, 0.9086], ["Al", 0.2069, 0.7219, 0.0501], ["Al", 0.9739, 0.6793, 0.2441], ["N", 0.7645, 0.4725, 0.6426], ["O", 0.0311, 0.5558, 0.3175], ["O", 0.6039, 0.3589, 0.2798], ["O", 0.9824, 0.5306, 0.5404], ["O", 0.5496, 0.0024, 0.6583], ["Al", 0.0591, 0.8062, 0.8039], ["N", 0.8866, 0.0315, 0.5626], ["B", 0.5524, 0.8972, 0.7109], ["O", 0.9172, 0.2727, 0.5448], ["B", 0.9642, 0.423, 0.0258]]}, "structure_after_r2scan": {"lattice_angstrom": [[11.538, 0.38, -0.662], [0.38, 11.505, -0.389], [-0.662, -0.389, 11.342]], "sites_fractional": [["Al", 0.6005, 0.756, 0.3682], ["Al", 0.7276, 0.6107, 0.2251], ["B", 0.6796, 0.7768, 0.6186], ["O", 0.929, 0.1472, 0.1198], ["O", 0.7637, 0.2895, 0.6726], ["Al", 0.4198, 0.0788, 0.6713], ["Al", 0.1989, 0.6358, 0.7269], ["Al", 0.68, 0.4643, 0.3914], ["N", 0.3623, 0.383, 0.8522], ["N", 0.4623, 0.2419, 0.4491], ["O", 0.6454, 0.8119, 0.512], ["Al", 0.303, 0.8995, 0.7899], ["O", 0.0101, 0.3088, 0.9548], ["O", 0.4058, 0.1361, 0.8224], ["O", 0.9339, 0.3912, 0.1114], ["N", 0.5678, 0.3775, 0.6008], ["O", 0.9386, 0.0344, 0.9134], ["B", 0.3652, 0.7328, 0.311], ["B", 0.634, 0.6086, 0.986], ["N", 0.452, 0.8329, 0.7861], ["Al", 0.1771, 0.3374, 0.3191], ["N", 0.5606, 0.2883, 0.9754], ["O", 0.7091, 0.7636, 0.2708], ["O", 0.7613, 0.9728, 0.1076], ["O", 0.4431, 0.2563, 0.2335], ["Al", 0.9012, 0.4104, 0.5778], ["O", 0.3258, 0.6428, 0.217], ["O", 0.7219, 0.6562, 0.9418], ["O", 0.313, 0.8396, 0.0829], ["B", 0.2419, 0.3789, 0.8297], ["O", 0.3897, 0.495, 0.5573], ["O", 0.6333, 0.5776, 0.0977], ["O", 0.0957, 0.719, 0.1446], ["Al", 0.4549, 0.3108, 0.0861], ["O", 0.9785, 0.394, 0.7216], ["O", 0.7149, 0.1082, 0.5238], ["B", 0.507, 0.2733, 0.5701], ["O", 0.9486, 0.1447, 0.7435], ["O", 0.35, 0.6161, 0.7754], ["Al", 0.8399, 0.1665, 0.6049], ["Al", 0.0204, 0.5229, 0.8174], ["O", 0.4252, 0.4579, 0.1385], ["B", 0.3618, 0.1742, 0.4322], ["Al", 0.7833, 0.8822, 0.2401], ["O", 0.0046, 0.062, 0.3343], ["O", 0.1728, 0.4827, 0.8217], ["O", 0.3143, 0.594, 0.0192], ["Al", 0.0064, 0.199, 0.4181], ["Al", 0.9909, 0.9313, 0.4111], ["Al", 0.024, 0.2697, 0.8046], ["O", 0.7485, 0.986, 0.3497], ["Al", 0.0958, 0.563, 0.4453], ["B", 0.9504, 0.0331, 0.7986], ["Al", 0.216, 0.0272, 0.5355], ["N", 0.025, 0.3022, 0.3113], ["Al", 0.4922, 0.6771, 0.7685], ["O", 0.2852, 0.0014, 0.6776], ["O", 0.6249, 0.602, 0.3557], ["Al", 0.9307, 0.4294, 0.2626], ["O", 0.101, 0.7082, 0.4002], ["O", 0.0804, 0.9226, 0.1066], ["N", 0.9685, 0.9248, 0.7321], ["N", 0.5706, 0.5896, 0.6456], ["B", 0.6879, 0.5758, 0.6171], ["O", 0.12, 0.7781, 0.9589], ["Al", 0.2868, 0.1523, 0.9002], ["O", 0.4826, 0.22, 0.6675], ["Al", 0.8647, 0.6541, 0.0096], ["Al", 0.9223, 0.6683, 0.6083], ["O", 0.7632, 0.6707, 0.6266], ["B", 0.365, 0.5576, 0.1327], ["Al", 0.0422, 0.2608, 0.1211], ["O", 0.6457, 0.8099, 0.7256], ["O", 0.8644, 0.6414, 0.1653], ["O", 0.9284, 0.8019, 0.548], ["B", 0.5037, 0.2857, 0.3434], ["O", 0.6013, 0.1193, 0.0887], ["N", 0.9476, 0.524, 0.9485], ["O", 0.5318, 0.594, 0.9044], ["O", 0.2469, 0.356, 0.6013], ["Al", 0.2963, 0.1878, 0.1807], ["O", 0.2975, 0.7496, 0.4019], ["N", 0.1296, 0.1733, 0.5409], ["O", 0.3345, 0.2189, 0.0364], ["O", 0.9257, 0.7913, 0.0107], ["O", 0.1845, 0.2661, 0.8221], ["B", 0.5045, 0.4883, 0.5993], ["Al", 0.4344, 0.9017, 0.1803], ["O", 0.245, 0.0062, 0.914], ["N", 0.0254, 0.6565, 0.742], ["B", 0.6919, 0.3693, 0.6187], ["B", 0.2735, 0.4719, 0.5404], ["B", 0.6389, 0.008, 0.1094], ["O", 0.7226, 0.1448, 0.9387], ["O", 0.1944, 0.5662, 0.5837], ["O", 0.3423, 0.0325, 0.176], ["B", 0.0413, 0.8051, 0.0535], ["B", 0.7761, 0.0266, 0.4617], ["O", 0.7913, 0.4731, 0.2977], ["O", 0.2703, 0.2028, 0.3461], ["O", 0.1967, 0.7949, 0.7551], ["O", 0.2183, 0.4541, 0.4181], ["O", 0.1467, 0.1216, 0.1258], ["B", 0.1881, 0.2665, 0.5755], ["O", 0.5712, 0.9274, 0.1383], ["B", 0.1862, 0.7913, 0.4227], ["B", 0.6325, 0.1872, 0.9986], ["Al", 0.4768, 0.27, 0.8305], ["Al", 0.2239, 0.9763, 0.0675], ["O", 0.3513, 0.0889, 0.5083], ["N", 0.4582, 0.7999, 0.2967], ["B", 0.9302, 0.9116, 0.6079], ["O", 0.1876, 0.326, 0.1687], ["N", 0.1482, 0.9056, 0.4566], ["Al", 0.0348, 0.0495, 0.1869], ["O", 0.9338, 0.8406, 0.2857], ["Al", 0.8368, 0.0692, 0.0132], ["Al", 0.3925, 0.5323, 0.8982], ["Al", 0.2299, 0.7177, 0.0765], ["Al", 0.9991, 0.691, 0.2525], ["N", 0.7432, 0.4669, 0.5644], ["O", 0.0222, 0.5428, 0.3004], ["O", 0.5983, 0.3479, 0.3504], ["O", 0.9633, 0.5356, 0.5229], ["O", 0.5398, 0.9848, 0.6824], ["Al", 0.0558, 0.804, 0.8099], ["N", 0.8996, 0.0073, 0.5285], ["B", 0.541, 0.884, 0.7334], ["O", 0.9035, 0.2659, 0.5106], ["B", 0.9577, 0.4179, 0.0005]]}, "run_times": ["r²SCAN and HSE06 on the channel's crystal in our DFT code (8 atoms): 8 s on 16 vCPUs (Intel Xeon).", "melt, quench and vibrations of the glass with PET-MAD, 6 runs (130 atoms): 1,960 to 3,435 s each on 4 vCPUs (AMD EPYC).", "r²SCAN relaxation of the glass in our DFT code, 6 runs (130 atoms): 309 to 910 s each on 16 vCPUs (Intel Xeon).", "levels of the glass in our DFT code, once with HSE06 and twice with dielectric-dependent PBE0, 6 runs (130 atoms): 255 to 357 s each on 16 vCPUs (Intel Xeon).", "melt and quench of the insulator on the channel with PET-MAD, 10 runs (302 atoms): 657 to 2,088 s each on 16 vCPUs (AMD EPYC, Intel Xeon).", "r²SCAN relaxation of the stack in our DFT code, 10 runs (398 atoms): 173 to 529 s each on 16 vCPUs (Intel Xeon)."]}